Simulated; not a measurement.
{"series": "A molecule breaks one of a surface atom's bonds (the etchant: H₂O; the surface: Si₀.₅Ge₀.₅(100)-(2×1), with one H on each dimer atom; the site: 3; the bond: to *SiH (a dimer bond); the atom's end groups: (OH); the atom's bonds to the solid: 3)", "what_changes": "the proton's relay", "about": "These values are gathered from the members' own records, and the series may have further members that aren't given here. A pair of members is compared in the methods that have both. The methods disagree on it if two put it in opposite orders, each by more than any stated margin, and it's otherwise too close to tell if one is within that margin. Signs are counted likewise. A percentage is null where the mean size is within the margin. Agreement between methods doesn't show that they're right.", "quantities": [{"quantity": "the barrier from the lowest earlier minimum on the surface to the saddle, in eV", "methods_and_checks": ["Plane-wave PAW DFT on slabs in VASP 6.6.1, with no zero-point terms. A learned potential proposed the structures, r²SCAN+rVV10 converged them, and any other method is a single point on those. Where 17 saddles from the same search were set against experiments, mostly for small molecules on silicon and metals, r²SCAN+rVV10's energy from the gas was off by 0.38 eV on average (70% of their mean size), and too low in 16. Against seven measured activation energies of eliminations from silanes, halodisilanes and germanes in the gas, r²SCAN+rVV10 with zero-point terms was off by 0.18 eV on average (8%), and missed our mark on the changes between like reactions (0.28 eV off, or about 100% of their mean size). On those molecules ωB97M-V (7%) and CCSD(T) (5%) met our marks. The highest step of one atom's removal didn't predict the measured activation energies of eight whole etches of Si and SiO₂, and missed our mark. Three of those, all by halogens or their atoms, had a stage for which no path to a stable product was found, and the other five were off by 0.8 eV on average (about 80%). These checks, and any counts of repeated searches, are from calculations in our DFT code, another code. The quickest 26 of 28 steps that were searched afresh in both codes had the same sort of outcome, though in one a search found only a part of the path. Their r²SCAN+rVV10 barriers and other energies differed by a mean 0.018 eV (under 2%), and by at most 0.05 eV but for two reaction energies (0.13 and 0.28 eV), whose searches probably found different products. The other 2 weren't compared. RPBE has no dispersion term, so can put a state that dispersion binds, as it does a large adsorbed molecule, far too high. The methods' agreement is therefore also counted without it. A value “on a cluster” is a hybrid's on the slab, corrected to the named method on a cluster that is cut from it, and so isn't independent of that hybrid's."], "members": [{"member": "H₂O", "note": "Its own record lists a doubt. Its saddle is very loose, or another motion's.", "r²SCAN+rVV10": 1.59, "HSE06-D3(BJ)": 1.57, "rev-vdW-DF2": 1.46, "RPBE": 1.53, "ωB97M-V on a cluster": 1.63}, {"member": "none", "note": "Its own record lists a doubt.", "r²SCAN+rVV10": 1.47, "HSE06-D3(BJ)": 1.5, "rev-vdW-DF2": 1.38, "RPBE": 1.48, "ωB97M-V on a cluster": 1.56}], "agreement": {"margin": 0.03, "all methods but RPBE and ωB97M-V on a cluster": {"on_each_member's_sign": {"agree": 2, "disagree": 0}, "on_each_pair's_order": {"agree": 1, "disagree": 0}}, "all methods": {"on_each_member's_sign": {"agree": 2, "disagree": 0}, "on_each_pair's_order": {"agree": 1, "disagree": 0}}, "HSE06-D3(BJ) against r²SCAN+rVV10": {"on_each_member's_sign": {"agree": 2, "disagree": 0}, "on_each_pair's_order": {"agree": 1, "disagree": 0}, "mean_difference": 0.005, "mean_absolute_difference_as_percent_of_the_mean_size": 1.6, "mean_absolute_difference_in_changes_between_members_as_percent_of_their_mean_size": 41.7}, "rev-vdW-DF2 against r²SCAN+rVV10": {"on_each_member's_sign": {"agree": 2, "disagree": 0}, "on_each_pair's_order": {"agree": 1, "disagree": 0}, "mean_difference": -0.11, "mean_absolute_difference_as_percent_of_the_mean_size": 7.2, "mean_absolute_difference_in_changes_between_members_as_percent_of_their_mean_size": 33.3}, "RPBE against r²SCAN+rVV10": {"on_each_member's_sign": {"agree": 2, "disagree": 0}, "on_each_pair's_order": {"agree": 1, "disagree": 0}, "mean_difference": -0.025, "mean_absolute_difference_as_percent_of_the_mean_size": 2.3, "mean_absolute_difference_in_changes_between_members_as_percent_of_their_mean_size": 58.3}, "ωB97M-V on a cluster against r²SCAN+rVV10": {"on_each_member's_sign": {"agree": 2, "disagree": 0}, "on_each_pair's_order": {"agree": 1, "disagree": 0}, "mean_difference": 0.065, "mean_absolute_difference_as_percent_of_the_mean_size": 4.2, "mean_absolute_difference_in_changes_between_members_as_percent_of_their_mean_size": 41.7}}}, {"quantity": "the largest rise on the whole way from the reactants to the products, any desorption included, in eV", "methods_and_checks": ["Plane-wave PAW DFT on slabs in VASP 6.6.1, with no zero-point terms. A learned potential proposed the structures, r²SCAN+rVV10 converged them, and any other method is a single point on those. Where 17 saddles from the same search were set against experiments, mostly for small molecules on silicon and metals, r²SCAN+rVV10's energy from the gas was off by 0.38 eV on average (70% of their mean size), and too low in 16. Against seven measured activation energies of eliminations from silanes, halodisilanes and germanes in the gas, r²SCAN+rVV10 with zero-point terms was off by 0.18 eV on average (8%), and missed our mark on the changes between like reactions (0.28 eV off, or about 100% of their mean size). On those molecules ωB97M-V (7%) and CCSD(T) (5%) met our marks. The highest step of one atom's removal didn't predict the measured activation energies of eight whole etches of Si and SiO₂, and missed our mark. Three of those, all by halogens or their atoms, had a stage for which no path to a stable product was found, and the other five were off by 0.8 eV on average (about 80%). These checks, and any counts of repeated searches, are from calculations in our DFT code, another code. The quickest 26 of 28 steps that were searched afresh in both codes had the same sort of outcome, though in one a search found only a part of the path. Their r²SCAN+rVV10 barriers and other energies differed by a mean 0.018 eV (under 2%), and by at most 0.05 eV but for two reaction energies (0.13 and 0.28 eV), whose searches probably found different products. The other 2 weren't compared. RPBE has no dispersion term, so can put a state that dispersion binds, as it does a large adsorbed molecule, far too high. The methods' agreement is therefore also counted without it. A value “on a cluster” is a hybrid's on the slab, corrected to the named method on a cluster that is cut from it, and so isn't independent of that hybrid's."], "members": [{"member": "H₂O", "note": "Its own record lists a doubt. Its saddle is very loose, or another motion's.", "r²SCAN+rVV10": 1.59, "HSE06-D3(BJ)": 1.57, "rev-vdW-DF2": 1.46, "RPBE": 1.53, "ωB97M-V on a cluster": 1.63}, {"member": "none", "note": "Its own record lists a doubt.", "r²SCAN+rVV10": 1.47, "HSE06-D3(BJ)": 1.5, "rev-vdW-DF2": 1.38, "RPBE": 1.48, "ωB97M-V on a cluster": 1.56}], "agreement": {"margin": 0.03, "all methods but RPBE and ωB97M-V on a cluster": {"on_each_member's_sign": {"agree": 2, "disagree": 0}, "on_each_pair's_order": {"agree": 1, "disagree": 0}}, "all methods": {"on_each_member's_sign": {"agree": 2, "disagree": 0}, "on_each_pair's_order": {"agree": 1, "disagree": 0}}, "HSE06-D3(BJ) against r²SCAN+rVV10": {"on_each_member's_sign": {"agree": 2, "disagree": 0}, "on_each_pair's_order": {"agree": 1, "disagree": 0}, "mean_difference": 0.005, "mean_absolute_difference_as_percent_of_the_mean_size": 1.6, "mean_absolute_difference_in_changes_between_members_as_percent_of_their_mean_size": 41.7}, "rev-vdW-DF2 against r²SCAN+rVV10": {"on_each_member's_sign": {"agree": 2, "disagree": 0}, "on_each_pair's_order": {"agree": 1, "disagree": 0}, "mean_difference": -0.11, "mean_absolute_difference_as_percent_of_the_mean_size": 7.2, "mean_absolute_difference_in_changes_between_members_as_percent_of_their_mean_size": 33.3}, "RPBE against r²SCAN+rVV10": {"on_each_member's_sign": {"agree": 2, "disagree": 0}, "on_each_pair's_order": {"agree": 1, "disagree": 0}, "mean_difference": -0.025, "mean_absolute_difference_as_percent_of_the_mean_size": 2.3, "mean_absolute_difference_in_changes_between_members_as_percent_of_their_mean_size": 58.3}, "ωB97M-V on a cluster against r²SCAN+rVV10": {"on_each_member's_sign": {"agree": 2, "disagree": 0}, "on_each_pair's_order": {"agree": 1, "disagree": 0}, "mean_difference": 0.065, "mean_absolute_difference_as_percent_of_the_mean_size": 4.2, "mean_absolute_difference_in_changes_between_members_as_percent_of_their_mean_size": 41.7}}}, {"quantity": "the saddle's energy from the gas, in eV", "methods_and_checks": ["Plane-wave PAW DFT on slabs in VASP 6.6.1, with no zero-point terms. A learned potential proposed the structures, r²SCAN+rVV10 converged them, and any other method is a single point on those. Where 17 saddles from the same search were set against experiments, mostly for small molecules on silicon and metals, r²SCAN+rVV10's energy from the gas was off by 0.38 eV on average (70% of their mean size), and too low in 16. Against seven measured activation energies of eliminations from silanes, halodisilanes and germanes in the gas, r²SCAN+rVV10 with zero-point terms was off by 0.18 eV on average (8%), and missed our mark on the changes between like reactions (0.28 eV off, or about 100% of their mean size). On those molecules ωB97M-V (7%) and CCSD(T) (5%) met our marks. The highest step of one atom's removal didn't predict the measured activation energies of eight whole etches of Si and SiO₂, and missed our mark. Three of those, all by halogens or their atoms, had a stage for which no path to a stable product was found, and the other five were off by 0.8 eV on average (about 80%). These checks, and any counts of repeated searches, are from calculations in our DFT code, another code. The quickest 26 of 28 steps that were searched afresh in both codes had the same sort of outcome, though in one a search found only a part of the path. Their r²SCAN+rVV10 barriers and other energies differed by a mean 0.018 eV (under 2%), and by at most 0.05 eV but for two reaction energies (0.13 and 0.28 eV), whose searches probably found different products. The other 2 weren't compared. RPBE has no dispersion term, so can put a state that dispersion binds, as it does a large adsorbed molecule, far too high. The methods' agreement is therefore also counted without it. A value “on a cluster” is a hybrid's on the slab, corrected to the named method on a cluster that is cut from it, and so isn't independent of that hybrid's."], "members": [{"member": "H₂O", "note": "Its own record lists a doubt. Its saddle is very loose, or another motion's.", "r²SCAN+rVV10": 0.56, "HSE06-D3(BJ)": 0.67, "rev-vdW-DF2": 0.56, "RPBE": 1.45, "ωB97M-V on a cluster": 0.72}, {"member": "none", "note": "Its own record lists a doubt.", "r²SCAN+rVV10": 0.95, "HSE06-D3(BJ)": 1.02, "rev-vdW-DF2": 0.9, "RPBE": 1.42, "ωB97M-V on a cluster": 1.08}], "agreement": {"margin": 0.03, "all methods but RPBE and ωB97M-V on a cluster": {"on_each_member's_sign": {"agree": 2, "disagree": 0}, "on_each_pair's_order": {"agree": 1, "disagree": 0}}, "all methods": {"on_each_member's_sign": {"agree": 2, "disagree": 0}, "on_each_pair's_order": {"agree": 0, "disagree": 0, "too_close_to_tell": 1}}, "HSE06-D3(BJ) against r²SCAN+rVV10": {"on_each_member's_sign": {"agree": 2, "disagree": 0}, "on_each_pair's_order": {"agree": 1, "disagree": 0}, "mean_difference": 0.09, "mean_absolute_difference_as_percent_of_the_mean_size": 11.9, "mean_absolute_difference_in_changes_between_members_as_percent_of_their_mean_size": 10.3}, "rev-vdW-DF2 against r²SCAN+rVV10": {"on_each_member's_sign": {"agree": 2, "disagree": 0}, "on_each_pair's_order": {"agree": 1, "disagree": 0}, "mean_difference": -0.025, "mean_absolute_difference_as_percent_of_the_mean_size": 3.3, "mean_absolute_difference_in_changes_between_members_as_percent_of_their_mean_size": 12.8}, "RPBE against r²SCAN+rVV10": {"on_each_member's_sign": {"agree": 2, "disagree": 0}, "on_each_pair's_order": {"agree": 0, "disagree": 0, "too_close_to_tell": 1}, "mean_difference": 0.68, "mean_absolute_difference_as_percent_of_the_mean_size": 90.1, "mean_absolute_difference_in_changes_between_members_as_percent_of_their_mean_size": 107.7}, "ωB97M-V on a cluster against r²SCAN+rVV10": {"on_each_member's_sign": {"agree": 2, "disagree": 0}, "on_each_pair's_order": {"agree": 1, "disagree": 0}, "mean_difference": 0.145, "mean_absolute_difference_as_percent_of_the_mean_size": 19.2, "mean_absolute_difference_in_changes_between_members_as_percent_of_their_mean_size": 7.7}}}, {"quantity": "the adsorption energy, in eV", "methods_and_checks": ["Plane-wave PAW DFT on slabs in VASP 6.6.1, with no zero-point terms. A learned potential proposed the structures, r²SCAN+rVV10 converged them, and any other method is a single point on those. Where 17 saddles from the same search were set against experiments, mostly for small molecules on silicon and metals, r²SCAN+rVV10's energy from the gas was off by 0.38 eV on average (70% of their mean size), and too low in 16. Against seven measured activation energies of eliminations from silanes, halodisilanes and germanes in the gas, r²SCAN+rVV10 with zero-point terms was off by 0.18 eV on average (8%), and missed our mark on the changes between like reactions (0.28 eV off, or about 100% of their mean size). On those molecules ωB97M-V (7%) and CCSD(T) (5%) met our marks. The highest step of one atom's removal didn't predict the measured activation energies of eight whole etches of Si and SiO₂, and missed our mark. Three of those, all by halogens or their atoms, had a stage for which no path to a stable product was found, and the other five were off by 0.8 eV on average (about 80%). These checks, and any counts of repeated searches, are from calculations in our DFT code, another code. The quickest 26 of 28 steps that were searched afresh in both codes had the same sort of outcome, though in one a search found only a part of the path. Their r²SCAN+rVV10 barriers and other energies differed by a mean 0.018 eV (under 2%), and by at most 0.05 eV but for two reaction energies (0.13 and 0.28 eV), whose searches probably found different products. The other 2 weren't compared. RPBE has no dispersion term, so can put a state that dispersion binds, as it does a large adsorbed molecule, far too high. The methods' agreement is therefore also counted without it. A value “on a cluster” is a hybrid's on the slab, corrected to the named method on a cluster that is cut from it, and so isn't independent of that hybrid's."], "members": [{"member": "H₂O", "note": "Its own record lists a doubt.", "r²SCAN+rVV10": -1.03, "HSE06-D3(BJ)": -0.9, "rev-vdW-DF2": -0.9, "RPBE": -0.08, "ωB97M-V on a cluster": -0.91}, {"member": "none", "note": "Its own record lists a doubt.", "r²SCAN+rVV10": -0.52, "HSE06-D3(BJ)": -0.47, "rev-vdW-DF2": -0.48, "RPBE": -0.06, "ωB97M-V on a cluster": -0.48}], "agreement": {"margin": 0.03, "all methods but RPBE and ωB97M-V on a cluster": {"on_each_member's_sign": {"agree": 2, "disagree": 0}, "on_each_pair's_order": {"agree": 1, "disagree": 0}}, "all methods": {"on_each_member's_sign": {"agree": 2, "disagree": 0}, "on_each_pair's_order": {"agree": 0, "disagree": 0, "too_close_to_tell": 1}}, "HSE06-D3(BJ) against r²SCAN+rVV10": {"on_each_member's_sign": {"agree": 2, "disagree": 0}, "on_each_pair's_order": {"agree": 1, "disagree": 0}, "mean_difference": 0.09, "mean_absolute_difference_as_percent_of_the_mean_size": 11.6, "mean_absolute_difference_in_changes_between_members_as_percent_of_their_mean_size": 15.7}, "rev-vdW-DF2 against r²SCAN+rVV10": {"on_each_member's_sign": {"agree": 2, "disagree": 0}, "on_each_pair's_order": {"agree": 1, "disagree": 0}, "mean_difference": 0.085, "mean_absolute_difference_as_percent_of_the_mean_size": 11.0, "mean_absolute_difference_in_changes_between_members_as_percent_of_their_mean_size": 17.6}, "RPBE against r²SCAN+rVV10": {"on_each_member's_sign": {"agree": 2, "disagree": 0}, "on_each_pair's_order": {"agree": 0, "disagree": 0, "too_close_to_tell": 1}, "mean_difference": 0.705, "mean_absolute_difference_as_percent_of_the_mean_size": 91.0, "mean_absolute_difference_in_changes_between_members_as_percent_of_their_mean_size": 96.1}, "ωB97M-V on a cluster against r²SCAN+rVV10": {"on_each_member's_sign": {"agree": 2, "disagree": 0}, "on_each_pair's_order": {"agree": 1, "disagree": 0}, "mean_difference": 0.08, "mean_absolute_difference_as_percent_of_the_mean_size": 10.3, "mean_absolute_difference_in_changes_between_members_as_percent_of_their_mean_size": 15.7}}}, {"quantity": "the reaction energy, in eV", "methods_and_checks": ["Plane-wave PAW DFT on slabs in VASP 6.6.1, with no zero-point terms. A learned potential proposed the structures, r²SCAN+rVV10 converged them, and any other method is a single point on those. Where 17 saddles from the same search were set against experiments, mostly for small molecules on silicon and metals, r²SCAN+rVV10's energy from the gas was off by 0.38 eV on average (70% of their mean size), and too low in 16. Against seven measured activation energies of eliminations from silanes, halodisilanes and germanes in the gas, r²SCAN+rVV10 with zero-point terms was off by 0.18 eV on average (8%), and missed our mark on the changes between like reactions (0.28 eV off, or about 100% of their mean size). On those molecules ωB97M-V (7%) and CCSD(T) (5%) met our marks. The highest step of one atom's removal didn't predict the measured activation energies of eight whole etches of Si and SiO₂, and missed our mark. Three of those, all by halogens or their atoms, had a stage for which no path to a stable product was found, and the other five were off by 0.8 eV on average (about 80%). These checks, and any counts of repeated searches, are from calculations in our DFT code, another code. The quickest 26 of 28 steps that were searched afresh in both codes had the same sort of outcome, though in one a search found only a part of the path. Their r²SCAN+rVV10 barriers and other energies differed by a mean 0.018 eV (under 2%), and by at most 0.05 eV but for two reaction energies (0.13 and 0.28 eV), whose searches probably found different products. The other 2 weren't compared. RPBE has no dispersion term, so can put a state that dispersion binds, as it does a large adsorbed molecule, far too high. The methods' agreement is therefore also counted without it. A value “on a cluster” is a hybrid's on the slab, corrected to the named method on a cluster that is cut from it, and so isn't independent of that hybrid's. A relay comes back unchanged, so it can't change this energy. Any differences here only show which forms of the surface and the product each case's search found."], "members": [{"member": "H₂O", "note": "Its own record lists a doubt.", "r²SCAN+rVV10": -0.36, "HSE06-D3(BJ)": -0.22, "rev-vdW-DF2": -0.26, "RPBE": 0.27, "ωB97M-V on a cluster": -0.38}, {"member": "none", "note": "Its own record lists a doubt.", "r²SCAN+rVV10": -0.37, "HSE06-D3(BJ)": -0.23, "rev-vdW-DF2": -0.27, "RPBE": 0.28, "ωB97M-V on a cluster": -0.39}], "agreement": {"margin": 0.03, "all methods but RPBE and ωB97M-V on a cluster": {"on_each_member's_sign": {"agree": 2, "disagree": 0}, "on_each_pair's_order": {"agree": 0, "disagree": 0, "too_close_to_tell": 1}}, "all methods": {"on_each_member's_sign": {"agree": 0, "disagree": 2}, "on_each_pair's_order": {"agree": 0, "disagree": 0, "too_close_to_tell": 1}}, "HSE06-D3(BJ) against r²SCAN+rVV10": {"on_each_member's_sign": {"agree": 2, "disagree": 0}, "on_each_pair's_order": {"agree": 0, "disagree": 0, "too_close_to_tell": 1}, "mean_difference": 0.14, "mean_absolute_difference_as_percent_of_the_mean_size": 38.4, "mean_absolute_difference_in_changes_between_members_as_percent_of_their_mean_size": null}, "rev-vdW-DF2 against r²SCAN+rVV10": {"on_each_member's_sign": {"agree": 2, "disagree": 0}, "on_each_pair's_order": {"agree": 0, "disagree": 0, "too_close_to_tell": 1}, "mean_difference": 0.1, "mean_absolute_difference_as_percent_of_the_mean_size": 27.4, "mean_absolute_difference_in_changes_between_members_as_percent_of_their_mean_size": null}, "RPBE against r²SCAN+rVV10": {"on_each_member's_sign": {"agree": 0, "disagree": 2}, "on_each_pair's_order": {"agree": 0, "disagree": 0, "too_close_to_tell": 1}, "mean_difference": 0.64, "mean_absolute_difference_as_percent_of_the_mean_size": 175.3, "mean_absolute_difference_in_changes_between_members_as_percent_of_their_mean_size": null}, "ωB97M-V on a cluster against r²SCAN+rVV10": {"on_each_member's_sign": {"agree": 2, "disagree": 0}, "on_each_pair's_order": {"agree": 0, "disagree": 0, "too_close_to_tell": 1}, "mean_difference": -0.02, "mean_absolute_difference_as_percent_of_the_mean_size": 5.5, "mean_absolute_difference_in_changes_between_members_as_percent_of_their_mean_size": null}}}]}